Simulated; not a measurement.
{"formula": "SrAu5", "space_group": "P6/mmm", "property": "surface energy and work function", "of": {"face": "(1 0 -1 0)", "terminations": ["Au, with 2 Au at 0.82 Å beneath it as cut", "SrAu, with Au at 1.63 Å beneath it as cut"]}, "method": {"name": "r²SCAN on a slab", "program": "dft", "known_error": "In our r²SCAN tests, work functions were 0.2 eV too low on average and up to 0.7 (37 faces of 16 crystals), and five elements' mean surface energies within 21% of measurement; compounds' are untested."}, "notes": ["The surface stress is rough: in our test on one face of a metal, it went from 0.8 to 1.9 N/m with the mesh and the thickness.", "The cut breaks 26.8 Sr–Au (3.27 to 3.65 Å) and 19.2 Au–Au (2.82 to 3.27 Å) bonds per nm², for the two new faces together.", "The slab's two sides differ, so its energy and stress are their means, and any pair of numbers is in the order of the terminations.", "The slab is bare and stoichiometric. A learned potential (PET-OMat) chose its cut and starting positions, from which r²SCAN relaxed it, with its middle held. A reconstruction may have been missed, and no other thickness was tried.", "The values leave out spin–orbit coupling."], "caution": "The crystal's structure or ground state is in some doubt; see the notes after the results.", "structure": {"cell": {"a": 5.661, "c": 4.607}, "sites": [["Sr", "1a", 0, 0, 0], ["Au", "2c", "1/3", "2/3", 0], ["Au", "3g", 0.5, 0, 0.5]], "relaxed_in": "r²SCAN", "starting_structure": "a measured one from the Crystallography Open Database", "slab": {"atoms": 18, "thickness_A": 14.7, "surface_cell": {"a": 4.61, "b": 5.66, "gamma": 90.0}}}, "values": {"mean_surface_energy_J_per_m2": 0.88, "work_function_eV": [4.8, 3.44], "mean_tensile_surface_stress_averaged_over_directions_N_per_m": 1.4, "outer_atoms_move_out_from_slab_middle_A": [{"Au": -0.27}, {"Au": 0.1, "Sr": -0.08}]}, "ground_state": {"method": "r²SCAN", "program": "dft", "energy_above_hull_meV_per_atom": 0, "magnetic_order": "none"}, "notes_on_the_results": {"notes": ["Another cut of this face gives 0.87 J/m², as the mean of its two sides.", "Another cut of this face gives 0.92 J/m².", "The remaining notes are on the crystal's structure and ground state.", "Learned potentials relaxed some other structures of this formula and put them higher, and DFT didn't calculate them, so one may still be lower."]}, "run_times": {"this_property": ["The learned potential PET-OMat, first guess at the structure, which DFT may not use (6 atoms): 12 s on 4 vCPUs (AMD EPYC).", "The learned potential PET-OMat, screening and relaxations of candidate slabs, 4 runs (at most 112 atoms): from 32 s (1 face) to 2.3 min (12 faces) on 16 vCPUs, summing to 4.4 min.", "r²SCAN relaxation in a fixed cell, 6 runs (cell with vacuum): from 16 s (18 atoms, 49 k-points, 4 steps) to 2.6 min (60 atoms, 15 k-points, 5 steps) on 16 vCPUs (AMD EPYC), summing to 6.9 min.", "r²SCAN single point, 7 runs: from 28 s (18 atoms, 120 k-points, cell with vacuum) to 2.6 min (60 atoms, 32 k-points, cell with vacuum) on 16 vCPUs (AMD EPYC), summing to 10 min.", "r²SCAN single point, 4 runs: from 14 s (6 atoms, 1,500 k-points) to 57 s (6 atoms, 1,728 k-points) on 4 vCPUs (AMD EPYC), summing to 2.8 min.", "Together these used 5.9 vCPU-hours.", "These runs were for 6 cuts of its faces together."]}}